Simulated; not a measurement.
{"title": "Diffusion of Ir through HfB₂, by Hf vacancies", "series": ["Guests in HfB₂, on the Hf site", "Ir in conducting borides, oxides and phosphides, on a metal's site"], "method": "Plane-wave PAW DFT in our DFT code, in a neutral periodic cell of the ideal crystal, of fixed size, at 0 K, with no zero-point energy or spin–orbit coupling. The learned potential PET-OMat-S 1.0 proposed starting structures, and gives none of the values. r²SCAN relaxed them with quicker settings: a 2×2×2 k-mesh, a smearing of 0.2 eV, coarser grids, larger cores for a host's late metals, and plane waves that fade out around 390 eV. r²SCAN's energies are single points at those structures, on a 5×5×5 mesh (interpolated from a coarser one) with that cutoff at 570 eV and a search for lower electronic and magnetic states, and are extrapolated from a smearing of 0.1 eV to none. PBEsol, RPBE and optB86b-vdW gave single points on the coarse mesh, with spin only where r²SCAN has moments and with those structures stretched to each one's own lattice, and take r²SCAN's correction for the mesh.", "search": "The potential found 9 forms and tried 64 paths between them. r²SCAN then made 23 relaxations, screened the saddles that could matter by single points, and made 17 climbing-image elastic bands, from bent starts. No saddle's vibrations were calculated. The search allows one vacancy, within 5.7 Å of the guest, and at most one host atom on a wrong site, so it leaves out clusters of vacancies. This is diffusion through the perfect lattice, while in a real film grain boundaries are often much faster.", "definitions": "The migration barrier is the highest saddle of the lowest path found on which the guest can travel without end, over the defect's lowest form. The pair has to travel as a whole, so the vacancy must also get round the guest, or leave it and come back. A binding energy is positive where the two attract. The activation energies are the highest saddle over the lone guest on its site, with and without the cost of making the vacancy, and hold at low temperature while few guests are paired. But where a vacancy costs less than the binding energy, most guests on these sites are paired in equilibrium, so the one with equilibrium vacancies counts from the pair, and equals the migration barrier. Clusters aren't allowed for. A guest that prefers another sort of site has to pay that difference too. A removed host atom goes to a reservoir at either of two limits. Each is where the host meets that pure element (hexagonal close-packed Hf; α-rhombohedral B) or, if that comes first, where the other element's vacancies cost nothing. Each method has its own limits, which are named as in r²SCAN. These are outer bounds, which ignore antisites, the host's other compounds and any that the guest would form. A relaxation volume is by how much the defect would swell the crystal at a fixed shape (which the bulk modulus also assumes), and directions are on the conventional cell's three axes.", "known_errors": "Against measurements, the main method's activation energies with equilibrium vacancies, taken at a pure element's chemical potential or midway between the two and not at these records' narrower limits, were 51% off on average (2.25 eV, and at worst 101% too high, for Mo in MoSi₂) for 10 cases in TiC, ZrC, NbC, NiAl, MoSi₂, TiSi₂, CoSi₂ and TiN, and 9 were too high. That misses our mark for the values. The other functionals erred alike. The cell's size and the search's limits explain a part. The rest, which wasn't tested, is probably that real samples are off stoichiometry, and diffuse by clusters of defects or along boundaries. So diffusion in a real film may be many decades faster. The barrier wasn't checked apart from the other terms. In tests, a final mesh 1.6 times as dense moved 9 barriers by 0.01 eV on average (0.4% of their size, and 0.03 eV at most), and 21 vacancies' formation energies by 0.03 eV on average (1.4% of their size, and 0.13 eV at most). Cells of twice the size moved 14 barriers by 0.09 eV on average (3.0% of their size, and 0.39 eV at most), and 12 vacancies' formation energies by 0.07 eV on average (2.3% of their size, and 0.29 eV at most). VASP in our DFT code's place moved 7 barriers by 0.01 eV on average (0.3% of their size, and 0.02 eV at most), and 4 vacancies' formation energies by 0.01 eV on average (0.3% of their size, and 0.02 eV at most). The search can miss a lower path or form. Of 53 routes that a test searched again, twice as hard and with other potentials, 4 ended with a saddle or a resting form over 0.1 eV lower, and 2 with one that much higher, by up to 23% of the barrier. Binding energies are less sure in proportion. The denser mesh moved 7 of them by 0.03 eV on average (9% of their size, and 0.06 eV at most), and the larger cells moved 10 by 0.04 eV (10%, and 0.14 eV at most).", "doubts": ["Some of these results are doubtful; see the notes after them."], "host": {"name": "HfB₂", "structure": "AlB₂ type", "space_group": "P6/mmm (191)", "r²SCAN lattice constants, Å": [3.137, 3.137, 3.479], "r²SCAN bulk modulus, GPa": 258, "supercell": "192 sites, at least 12.55 Å from their images", "formation energy, eV per atom": {"r²SCAN": -1.07, "PBEsol": -1.08, "RPBE": -0.98, "optB86b-vdW": -1.04}, "r²SCAN mean Bader charges, e": {"Hf": 1.7, "B": -0.85}, "r²SCAN chemical potentials, in eV from the pure elements'": {"Hf-rich": {"Hf": 0.0, "B": -1.6}, "B-rich": {"Hf": -3.21, "B": 0.0}}}, "values": {"migration barrier, eV": {"r²SCAN": 4.99, "PBEsol": 5.3, "RPBE": 4.81, "optB86b-vdW": 5.04}, "vacancy's formation energy, eV": {"against pure Hf": {"r²SCAN": 4.62, "PBEsol": 5.1, "RPBE": 4.33, "optB86b-vdW": 4.76}, "Hf-rich": {"r²SCAN": 4.62, "PBEsol": 5.1, "RPBE": 4.33, "optB86b-vdW": 4.76}, "B-rich": {"r²SCAN": 1.41, "PBEsol": 1.86, "RPBE": 1.4, "optB86b-vdW": 1.63}}, "activation energy with equilibrium vacancies, eV": {"Hf-rich": {"r²SCAN": 9.1, "PBEsol": 9.72, "RPBE": 8.59, "optB86b-vdW": 9.14}, "B-rich": {"r²SCAN": 5.89, "PBEsol": 6.48, "RPBE": 5.66, "optB86b-vdW": 6.02}}, "binding energy of the lowest pair, eV": {"r²SCAN": 0.52, "PBEsol": 0.68, "RPBE": 0.55, "optB86b-vdW": 0.66}, "activation energy at a fixed concentration of vacancies, eV": {"r²SCAN": 4.47, "PBEsol": 4.62, "RPBE": 4.27, "optB86b-vdW": 4.38}, "r²SCAN binding energy of a pair 5.43 Å apart, partly with the quicker settings, eV": -0.21, "the path's highest hop that moves the guest": {"in which": "the guest moves 2.51 Å", "its top over the lowest pair, eV": {"r²SCAN": 2.58, "PBEsol": 2.95, "RPBE": 2.52, "optB86b-vdW": 2.71}}, "directions": "That barrier is for travel within the (0 0 1) plane or any equivalent. A vacancy that goes further than 5.7 Å from the guest wasn't tried, and might open more directions at that barrier.", "migration barrier in all three dimensions (an upper bound), eV": {"r²SCAN": 8.36, "PBEsol": 8.63, "RPBE": 7.9, "optB86b-vdW": 8.39}, "agreement": "r²SCAN, PBEsol, RPBE and optB86b-vdW put the migration barrier from 4.81 to 5.30 eV, a spread of 10% of r²SCAN's value."}, "rates": {"about": "Each is log₁₀ of a rate in s⁻¹, as ν exp(−E/kT) with that functional's energy. ν is 3.8 THz, the frequency in a sine-shaped well of the limiting hop's r²SCAN height, length and mass. That leaves out the entropy and the number of equivalent hops, which can add two or more decades, and an error of 0.1 eV is 0.75 decades at 400 °C.", "one pair's passages over the highest saddle": {"100 °C": {"r²SCAN": -54.8, "PBEsol": -59.0, "RPBE": -52.4, "optB86b-vdW": -55.5}, "400 °C": {"r²SCAN": -24.8, "PBEsol": -27.1, "RPBE": -23.4, "optB86b-vdW": -25.2}, "800 °C": {"r²SCAN": -10.9, "PBEsol": -12.3, "RPBE": -10.0, "optB86b-vdW": -11.1}}}, "the lowest form, in r²SCAN": {"form": "The guest is on a site of Hf, 0.31 Å from its centre. Empty site: Hf (2.8 Å from the guest).", "guest's nearest atoms' distances, Å": {"B": [2.31, 2.31, 2.32, 2.32, 2.51, 2.52, 2.53, 2.54, 2.72, 2.72, 2.73, 2.74], "Hf": [2.96, 2.98]}, "guest's Bader charge, e": -0.13, "guest's Bader volume, Å³": 16.9, "guest's moment, μB": 0.0, "relaxation volume, Å³": -5.9, "atoms around the guest (x y z from it, Å)": "B -1.40 -0.66 1.72; B -1.39 -0.66 -1.72; B 0.15 -1.55 1.72; B 0.15 -1.55 -1.72; B -1.38 1.15 1.76; B -1.38 1.15 -1.76; B 1.71 -0.64 1.76; B 1.71 -0.64 -1.76; B 0.17 2.07 1.76; B 0.17 2.07 -1.76; B 1.73 1.17 1.76; B 1.73 1.17 -1.77; Hf -2.95 0.23 0.00; Hf 1.70 -2.45 0.00; Hf -1.39 2.96 0.00; Hf 3.28 0.26 0.00; Hf 1.72 2.95 0.00"}, "the highest saddle, in r²SCAN": {"on a hop in which": "an atom of Hf moves 3.06 Å", "that atom's nearest atoms' distances, Å": {"B": [2.14, 2.14, 2.42, 2.42, 2.59, 2.59, 2.62, 2.62], "Ir": [2.65]}, "guest's nearest atoms' distances, Å": {"B": [2.21, 2.21, 2.35, 2.36, 2.39, 2.39, 2.78, 2.78, 2.82, 2.83], "Hf": [2.65, 2.71, 2.74]}, "guest's Bader charge, e": -0.63, "guest's Bader volume, Å³": 16.4, "guest's moment, μB": 0.0, "relaxation volume, Å³": 3.7, "atoms around the guest (x y z from it, Å)": "B -1.09 0.67 1.80; B -1.09 0.67 -1.81; B -1.04 -1.14 1.77; B -1.04 -1.14 -1.78; B 0.51 1.52 1.76; B 0.51 1.52 -1.77; Hf 2.30 -1.33 -0.01; Hf -2.70 -0.24 0.00; Hf -1.10 2.51 0.00; B 0.57 -2.04 1.79; B 0.57 -2.04 -1.80; B 2.10 0.58 1.78; B 2.11 0.58 -1.79; Hf -0.98 -2.92 0.00; Hf 2.08 2.36 0.00; B 2.12 -1.17 2.12; B 2.12 -1.18 -2.13"}, "path": {"about": "Energies here are r²SCAN's with the quicker settings, over form A, which is the lowest with the final ones. These hops can be repeated without end, and each round advances the guest by 1.57 Å along [0 1 0] on average.", "forms": {"A": {"energy, eV": 0.0, "form": "The guest is on a site of Hf, 0.31 Å from its centre. Empty site: Hf (2.8 Å from the guest)."}}, "hops": [{"from": "A", "to": "A", "in which": "an atom of Hf moves 3.06 Å", "top, eV": 4.95}, {"from": "A", "to": "A", "in which": "the guest moves 2.51 Å", "top, eV": 2.54}]}, "notes_on_the_results": {"doubts": ["In r²SCAN the guest and a vacancy on the Hf sites still repel by 0.21 eV when 5.43 Å apart. If that comes from the cell's size, that site's solution, binding and activation energies are off by up to as much."]}, "run_times": ["r²SCAN relaxation of the perfect supercell, in our DFT code (192 atoms): 156 s on 16 vCPUs (AMD EPYC).", "r²SCAN single points at the full cutoff, on the fine mesh with a search for lower electronic states, and on the coarse mesh, in our DFT code, 7 runs (191 to 192 atoms): 44 to 62 s each on one H100.", "single points in PBEsol, RPBE, optB86b-vdW, in our DFT code, 4 runs (191 to 192 atoms): 14 to 71 s each on one H100.", "relaxations of a reference crystal or molecule in each functional, in our DFT code, 8 runs (1 to 36 atoms): 8 to 83 s each on 8 vCPUs (AMD EPYC, AMD EPYC 9755).", "a search for forms and paths with the learned potential PET-OMat-S 1.0, which only proposes structures (191 atoms): 1,940 s on 8 vCPUs (AMD EPYC).", "a stretch of the search for the lowest path, which is many r²SCAN relaxations and elastic bands, in our DFT code (191 atoms): 2,078 s on one H100.", "a search for single sites' forms with the learned potential PET-OMat-S 1.0, which only proposes structures, 2 runs (191 to 192 atoms): 146 to 1,089 s each on 4 vCPUs (AMD EPYC).", "r²SCAN relaxations of one site, in our DFT code, 2 runs (191 to 192 atoms): 166 to 760 s each on 8 vCPUs (AMD EPYC, AMD EPYC 9755)."]}